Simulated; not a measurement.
{"formula": "Au3Ge2Bi2", "space_group": "C2/m", "property": "orbital make-up of the electronic states", "method": {"name": "r²SCAN+rVV10, with Löwdin's projections of the states", "program": "our DFT code", "known_error": "In our tests on 61 crystals, our DFT code and VASP agreed within 0.05 eV on a centre and 1 point on a share nine times in ten, but another choice of orbitals often changes a share by 10 to 60% of itself, and typically moves a centre by 0.1 eV, or by 0.3 for an early metal's d and 0.7 for a metal's p."}, "notes": ["Our DFT code projects the states on free atoms' orbitals, made orthogonal by Löwdin's method, and our own script averages over energy, so counts and shares are approximate.", "A shell's centre is the mean energy of the middle 80% of its filled states, over all its element's atoms, and its marks are the means around their 10% and 90% points. Its count includes its share of the bonds, so a formally empty shell has one too.", "Energies are from the Fermi level, and states are counted down to −12 eV, or −17 for Ge 4s, Ge 4p, Bi 6s and Bi 6p. A shell may have gaps between its marks, so its centre is a mean and needn't be a level. Weight in a distant band can pull a mark far out, and the centre too.", "Densities of states are of both spins, and are converged to about 5%, except beside narrow peaks and in dips. Those at the Fermi level are averaged over about 0.1 eV, so beside a steep edge they take in its tail.", "The rest of the states lies in shells that aren't named, such as most elements' outer s, or in no orbital, as between the atoms. Most metals' empty p shells aren't projected on, so their neighbours' counts and shares take in part of that weight.", "These states are calculated without spin–orbit coupling, which would split Au 5d and Bi 6p."], "values": {"filled_shells": {"Au 5d": {"electrons_per_atom": 9.6, "centre_eV": -5.21, "lower_mark_eV": -6.5, "upper_mark_eV": -3.7}, "Ge 4s": {"electrons_per_atom": 1.7, "centre_eV": -8.33, "lower_mark_eV": -10.9, "upper_mark_eV": -2.0}, "Ge 4p": {"electrons_per_atom": 2.7, "centre_eV": -3.76, "lower_mark_eV": -7.6, "upper_mark_eV": -0.7}, "Bi 6s": {"electrons_per_atom": 1.9, "centre_eV": -11.12, "lower_mark_eV": -12.5, "upper_mark_eV": -5.2}, "Bi 6p": {"electrons_per_atom": 3.1, "centre_eV": -3.1, "lower_mark_eV": -6.5, "upper_mark_eV": -0.6}}, "states_at_the_fermi_level_per_eV_per_atom": 0.37, "mean_states_per_eV_per_atom_in_ranges_from_the_fermi_level": {"−1.5 to 0 eV": 0.41, "−0.3 to 0 eV": 0.34, "0 to 0.3 eV": 0.42, "0 to 1.5 eV": 0.45}, "shares_at_the_fermi_level_percent": {"Bi 6p": 42, "Ge 4p": 29, "Au 5d": 12, "Ge 4s": 6, "Bi 6s": 1, "the rest": 10}, "states_at_the_fermi_level_per_eV_per_atom_of_its_element": {"Au 5d": 0.1, "Ge 4s": 0.081, "Ge 4p": 0.37, "Bi 6s": 0.017, "Bi 6p": 0.54}}, "structure": {"cell": {"a": 10.987, "b": 4.291, "c": 7.207, "beta": 88.25}, "sites": [["Au", "2a", 0, 0, 0], ["Au", "4i", 0.2223, 0, 0.7638], ["Ge", "4i", 0.3637, 0, 0.0486], ["Bi", "4i", 0.1383, 0, 0.3881]], "relaxed_in": "r²SCAN+rVV10", "starting_structure": "a calculated one from the Alexandria database"}, "ground_state": {"method": "r²SCAN+rVV10", "program": "our DFT code", "energy_above_hull_meV_per_atom": 123, "magnetic_order": "none"}, "notes_on_the_results": {"notes": ["Within 1.5 eV of the Fermi level the density of states, per eV and atom and averaged over about 0.1 eV, is highest (0.53) at −1.45 eV. Within 1.5 eV of the Fermi level it is lowest (0.33) at −0.15 eV."]}, "run_times": {"this_property": ["Our DFT code, r²SCAN+rVV10 single point with density of states (7 atoms, 405 k-points, 2,601-point k-mesh for the density of states): 65 s on 16 vCPUs (Intel Xeon)."]}}